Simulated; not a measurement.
{"property": "migration barrier of a dopant or an impurity", "host": "BN", "host_structure": "hexagonal", "guest": "Sb", "defect": "interstitial Sb", "charge": -1, "unpaired_electrons": 0, "choice_of_charge": "A rough first look in r²SCAN tried the charges +5, +3, +1 and −1, and set aside +5, for which it had no lowest form that held its carriers. This one was taken as the lowest of the rest over part of the gap. It needn't be the stable one at a given Fermi level.", "definition": "The highest point of the lowest path that was found on which the guest can travel without end in at least one direction, counted from the defect's lowest form (a form is a relaxed local minimum), at a fixed charge and spin. As for diffusion in equilibrium, the path needn't pass through that form, though a guest that starts there has to get out of it first. The guest may take a host atom's site while that atom stays beside it (within 3.3 Å for the lowest form, unless the path has a lower one, and about 4.7 Å on the way, or 0.3 Å more in the larger cell). It leaves out the energy to form the defect, and any trapping at others.", "method": "Plane-wave PAW DFT in our DFT code, on the host's measured lattice (Wyckoff, Crystal Structures, volume 1, 1963), with the supercell fixed and all atoms free, but for one far atom in each layer, whose two coordinates along the layer were fixed to keep the layers in register. Forms were relaxed from many starts and joined by climbing-image elastic bands, in r²SCAN at 420 eV, in 128 sites with one mean-value k-point. The search then went on from its low forms and hops in 432 sites with the Γ point. In all it took 93 relaxations and 83 bands in r²SCAN. r²SCAN's barrier is from single points on the deciding structures, at 520 eV with one mean-value k-point. HSE06's adds to each of those the change from r²SCAN to HSE06 in the 128-site cell, where both relaxed the forms and the bands. HSE06 had no search of its own. The barrier has no spin polarisation. Single points at 420 eV, with the searches' k-points, then tested the lowest form and the highest saddle against r²SCAN's triplet and, if that lay under 2.5 eV above, against a start with opposite spins. Warnings about magnetism can come from those. A charged cell has a uniform background, and no correction, which would nearly cancel in a barrier. There is no zero-point, thermal, spin–orbit or added dispersion term.", "known_errors": "Against measured barriers of interstitials, r²SCAN missed 13 in covalent semiconductors, mostly silicon, by 0.11 eV on average (at worst 0.75 too low); 5 of H, Li and He in TiO₂, SnO₂ and In₂O₃ by 0.42 eV on average (at worst 1.15 too low); and 10 loosely measured ones, most in nitrides, by 0.43 eV on average (at worst 1.15 too low). HSE06 did about as well. None was of a halogen or in HfO₂, ZrO₂ or Al₂O₃, and a measured barrier can include trapping or be along a harder direction. The search can miss a lower form or path. A second one, with other random starts and twice the effort, moved 3 of 97 barriers by over 0.1 eV. VASP, on the same structures, came within 0.02 eV of 18 r²SCAN barriers of closed-shell defects in hosts with a gap, on average, and 0.11 at worst.", "doubts": ["Some of these results are doubtful; see the notes after them."], "migration_barrier_eV": {"r2SCAN": 0.02, "HSE06": 0.01}, "r2SCAN_barrier_is_for_travel": "within the (0 0 1) plane", "directions": {"about": "These are r²SCAN's as relaxed, and those by extent count from form A. Directions and planes are in the conventional cell, and stand for their equivalents, which together may span more dimensions than one path does. All but the lowest had a lighter search, and so are upper bounds.", "r2SCAN_barriers_by_extent_of_travel_eV": {"within the (0 0 1) plane": 0.02}}, "path": {"about": "Structures and energies here are r²SCAN's as relaxed, before the final single points, and energies count from form A. A letter stands for all of a form's copies by symmetry, and a hop may be taken either way. Up to five of the lowest forms are listed, with those on the path. Other atoms than those named may lie well off their sites.", "forms": {"A": {"r2SCAN_energy_eV": 0.0, "is": "Sb between the sites. Nearest to the guest are 1 N at 2.28 Å, 1 B at 2.34 Å, 3 B at 2.55 to 2.60 Å and 1 N at 2.70 Å."}, "B": {"r2SCAN_energy_eV": 0.01, "is": "Sb between the sites. Nearest to the guest are 2 B at 2.42 to 2.43 Å, 2 N at 2.43 to 2.44 Å and 4 B at 2.81 to 2.83 Å."}, "C": {"r2SCAN_energy_eV": 4.21, "is": "Sb between the sites, with a displaced B atom 2.3 Å from it. Nearest to the guest are 2 N at 2.02 to 2.07 Å and 1 B at 2.30 Å."}, "D": {"r2SCAN_energy_eV": 4.69, "is": "Sb between the sites, with a displaced B atom 2.1 Å from it. Nearest to the guest are 2 N at 2.10 Å, 1 B at 2.15 Å and 1 B at 2.43 Å."}, "E": {"r2SCAN_energy_eV": 4.86, "is": "Sb 0.9 Å from a site of B, with a displaced B atom 2.5 Å from it. Nearest to the guest are 3 N at 2.02 to 2.09 Å and 1 B at 2.51 Å."}}, "hops": [{"hop": 1, "between": ["A", "A"], "largest_moves": "Sb by 3.6 Å", "r2SCAN_energies_along_it_eV": [0.01, 0.0, 0.0, 0.0, 0.0, 0.0, 0.0, 0.0, 0.0, 0.0, 0.01]}, {"hop": 2, "between": ["A", "A"], "largest_moves": "Sb by 0.6 Å", "r2SCAN_energies_along_it_eV": [0.02, 0.0, 0.0, 0.0, 0.02], "is_the_highest": true}], "a_sequence_of_hops_that_repeats": [1, 2], "at_the_highest_saddle": "Nearest to the guest are 1 N at 2.28 Å, 1 B at 2.34 Å, 3 B at 2.55 to 2.59 Å and 1 N at 2.71 Å."}, "r2SCAN_as_relaxed_by_sites_in_the_supercell_eV": {"128": 0.03, "432": 0.02}, "structures": {"about": "The cells are the host's measured ones. The atoms are those within 4.5 Å of the guest, in Å from it, as r²SCAN relaxed them. The saddle needn't lie beside the lowest form.", "space_group": "P6_3/mmc (194)", "conventional_cell_ang": [[2.504, 0.0, 0.0], [-1.252, 2.169, 0.0], [0.0, 0.0, 6.661]], "supercell_ang": [[15.024, 0.0, 0.0], [-7.512, 13.011, 0.0], [0.0, 0.0, 19.983]], "lowest_form": ["Sb 0.00 0.00 0.00", "N 0.00 -0.35 2.25", "B 0.00 1.14 2.04", "B -1.26 -1.06 1.95", "B 1.27 -1.06 1.95", "B 0.00 -0.41 -2.57", "N 0.00 1.06 -2.48", "N 1.28 -1.13 -2.56", "N -1.28 -1.13 -2.56", "B 1.25 1.78 -2.26", "B -1.26 1.78 -2.26", "N -1.29 1.86 2.18", "N 1.29 1.86 2.18", "N 2.54 -0.33 2.05", "N -2.54 -0.33 2.05", "N -1.26 -2.53 1.89", "N 1.26 -2.53 1.89", "B -2.52 1.12 2.03", "B 2.52 1.12 2.03", "B 2.50 -0.39 -2.31", "B -2.51 -0.39 -2.30", "N -2.51 1.06 -2.26", "N 2.51 1.06 -2.26", "B 1.26 -2.55 -2.29", "B -1.26 -2.55 -2.29", "B 0.00 -3.24 1.82", "N 0.00 -3.27 -2.21", "B -1.26 3.27 1.93", "B 1.26 3.27 1.93", "N 1.25 3.22 -2.07", "N -1.25 3.22 -2.07", "B 3.75 -1.05 1.82", "B -3.76 -1.06 1.82", "N 0.00 3.99 1.84", "B 0.00 3.95 -2.00", "N 3.75 -1.10 -2.09", "N -3.75 -1.10 -2.09", "B -2.50 -3.23 1.74", "B 2.50 -3.23 1.74"], "highest_saddle": ["Sb 0.00 0.00 0.00", "N -0.30 0.17 2.25", "B 0.99 -0.57 2.04", "B -0.28 1.62 1.95", "B -1.55 -0.57 1.95", "B -0.32 0.19 -2.57", "N 0.95 -0.54 -2.48", "N -1.58 -0.56 -2.56", "N -0.31 1.65 -2.56", "N 2.26 0.18 2.18", "N 0.97 -2.05 2.18", "B 0.94 -1.99 -2.26", "B 2.20 0.18 -2.26", "N -1.56 -2.03 2.05", "N 0.98 2.36 2.05", "N -1.56 2.35 1.89", "N -2.82 0.17 1.89", "B 2.23 1.62 2.03", "B -1.56 -1.99 -2.31", "B -0.29 -2.74 2.03", "B 0.95 2.35 -2.30", "N -0.31 -2.72 -2.26", "N 2.21 1.63 -2.26", "B -2.81 0.17 -2.29", "B -1.55 2.35 -2.29", "B -2.80 1.62 1.82", "N -2.80 1.62 -2.21", "B 3.47 -0.54 1.93", "B 2.20 -2.73 1.93", "N 2.19 -2.71 -2.07", "N 3.44 -0.54 -2.07", "B -2.79 -2.72 1.82", "B 0.96 3.78 1.82", "N 3.46 -2.00 1.84", "N -2.80 -2.71 -2.09", "N 0.95 3.79 -2.09", "B -1.55 3.78 1.74", "B -4.05 -0.55 1.74", "B 3.45 -1.99 -2.00"]}, "notes_on_the_results": {"doubts": ["The lowest form's or the saddle's largest moves, in the smaller cell and then in HSE06, add up to over 0.8 Å, so HSE06's value is less sure."]}, "warnings_in_any_run_including_those_set_aside": {"cutoff_below_recommended": "The cutoff of 420 eV is below the recommended 500 eV.", "barrier_in_doubt": "The path is highest at an end point, so it has no barrier, to the accuracy of force_tolerance.", "neb_end_point": "The last end point has a residual force of 0.538 eV/Å, so the barrier from this end point is underestimated.", "lost_moment": "An atom or the cell lost its initial magnetic moment."}, "run_times": ["a first look at one charge, with several r²SCAN relaxations side by side, in our DFT code (129 atoms): 158 s on 16 vCPUs (AMD EPYC).", "a stretch of the search, which is many r²SCAN relaxations and elastic bands, in our DFT code, 4 runs (129 to 433 atoms): 2,805 to 7,127 s each on 16 vCPUs (AMD EPYC).", "r²SCAN single point, in our DFT code, 2 runs (129 atoms): 15 to 20 s each on 16 vCPUs (AMD EPYC).", "r²SCAN single point, at the higher cutoff and on the finer mesh, in our DFT code, 2 runs (433 atoms): 88 to 105 s each on 16 vCPUs (AMD EPYC).", "relaxations in r²SCAN and then in HSE06, in our DFT code (129 atoms): 99 s on 16 vCPUs (AMD EPYC).", "elastic bands in r²SCAN and then in HSE06, with their ends' relaxations, in our DFT code (129 atoms): 460 s on 16 vCPUs (Intel Xeon).", "HSE06 single point, in our DFT code (129 atoms): 49 s on 16 vCPUs (AMD EPYC).", "r²SCAN single points that test a closed shell against spin-polarised states, in our DFT code (433 atoms): 376 s on 16 vCPUs (AMD EPYC).", "r²SCAN and HSE06 single points that test a closed shell against spin-polarised states, in our DFT code, 2 runs (129 atoms): 314 to 331 s each on 16 vCPUs (AMD EPYC)."]}